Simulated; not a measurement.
{"subject": "A step of wet etching: the Si–C bond of Si(OH)₃–CH₃, attacked in water by F⁻, with 2 further water molecules", "context": "The cluster is a free molecule that stands for one site of a low-k organosilicate, with no lattice to hold it. The etchant is met in ammonium fluoride and buffered HF. Clusters and etchants are crossed systematically, so this needn't be a workable etch, and one step's rate isn't a film's etch rate.", "cluster_smiles": "O[Si:1](O)(O)[CH3:2]", "etchant_smiles": "[F-:3]", "numbered_atoms": "1 is the centre, 2 leaves it, and 3 or an atom like it attacks. Protons on N, O, S and halogens are free to move, so the names are of the starting forms.", "total_charge": -1, "method": {"search": "A learned potential (OrbMol-v2), with a correction for the solvent that we fitted to DFT, searched at random for the complexes, intermediates and saddles, with protons passing directly or by way of the other molecules. It kept only paths on which the named etchant breaks the named bond, though a water may bind the centre too, and which leave the cluster's other bonds whole. So an attack by another of the molecules, on another bond or on a capping group may be faster. Most of that search ran on a quicker network that we taught to copy the potential, which then refined the lowest. All structures are closed shells, so no path by way of radicals, or of the solid's own electrons and holes, was searched.", "structures_and_vibrations": "B3LYP-D4 in PySCF, in a C-PCM continuum of water with SMD's radii (but at least 2 Å for metals), then converged the lowest candidates, followed each saddle downhill to both its ends by relaxations in short steps, and gave the vibrations, by differences of its forces. Its basis is def2-SVP on H to F, and def2-TZVP on heavier atoms without the main groups' f functions, with diffuse functions on N, chalcogens and halogens. Every structure, vibration and energy here is from DFT or beyond. ", "energies": "Final energies are single points by PySCF, in the def2-TZVPD basis with density fitting, in SMD's continuum of water at 25 °C, with SMD18's radii for Br and I and at least 2 Å for each metal. Elements past Kr have def2's scalar-relativistic core potentials, and there is no other relativity, no spin–orbit coupling and no counterpoise correction. The second continuum is C-PCM, with 1.2 times the van der Waals radii (1.32 Å for H, and at least 2.4 Å for metals) and no surface tensions. The values in a vacuum are on the same structures. There most ions with two or more negative charges don't bind their last electrons, which only the basis holds in. CCSD(T) is a composite estimate of its basis limit in a vacuum, with ωB97M-V's solvation energy added: Hartree–Fock in quadruple zeta, MP2's correlation extrapolated from triple and quadruple zeta (both by PySCF), and Psi4's DLPNO-CCSD(T) less its local MP2 in triple zeta, with its normal cut-offs, but for a tight one on pairs and looser ones on triples. The bases are jun-cc-pV(n+d)Z for H, B to F and Al to Cl, cc-pwCVnZ for the d block, and aug-cc-pwCVnZ less its highest diffuse shell for the heavier p block, with core potentials from Cu on. The d block's outer cores and the heavier p block's d shells are correlated, and other cores are frozen. On 14 small reactions of ours, the local approximation was 0.014 eV (0.6% of their mean size) from canonical CCSD(T) on average, and at most 0.04 eV (3%), and bound every complex a little too weakly.", "charges_and_bond_orders": "Charges, Wiberg's bond orders (both in intrinsic atomic orbitals) and frontier levels are ωB97M-V's in SMD. Atoms are numbered by their lines in that point's own structure, and angles are in degrees.", "free_energies": "A free energy adds to each method's energy the zero-point and thermal terms of a rigid rotor and harmonic oscillator, with Grimme's free-rotor entropy for soft modes, at 1 mol/L. Each state is the lowest arrangement that was found for it, with no symmetry number or entropy of conformers, so values are for one bond. Changes of conformer and of hydrogen bonds, the moves of protons away from an intermediate's centre or within the reactants' and products' complexes, and a metal's uptake of water are all taken to be fast.", "barriers_and_rates": "The barrier is the largest rise in free energy along the path, from the separate reactants, their complex, or any intermediate that is reached before that rise's top. B3LYP-D4, with estimated thermal terms, judges which minima off the path are so reached. But where such a minimum seemed deep enough to raise the barrier, and its way in lay within about 30 kJ/mol of that top, ωB97M-V at 25 °C settles it for all methods. Every method's barrier is along the path that is lowest by ωB97M-V, which needn't be its own lowest. Rates are Eyring's, with no tunnelling or recrossing. The continuum is that of pure water at 25 °C at every temperature, which is a rough stand-in for a hot or concentrated bath, and its own entropy is counted in the energy. Bringing molecules together costs a gas's entropy here, so a barrier from the separate reactants probably grows too fast with temperature, by roughly 15 kJ/mol in 100 K, and these rates give no reliable activation energy."}, "known_errors": "These calculations missed their check against measurements, in every method. On 31 measured rates of molecules in water, ωB97M-V's barriers are 13 kJ/mol (17%) off on average, which is over a hundredfold in rate. It orders 49 of 53 clearly different pairs of molecules' rates rightly, but its differences are about as far off as the measured ones are large. Against 19 etch rates of Si, Ge and their compounds, each taken as one site's barrier, it's 27 kJ/mol (30%) off, and orders only 16 of 21 clear pairs rightly, so it doesn't predict selectivities. Its 22 activation energies are 30 kJ/mol (51%) too low on average. No molecule tested an oxidation, fluoride's attack on Si, or any bond of Si or Ge but Si–O, and nothing tested HfO₂, ZrO₂, a low-k film or any III–V compound but AlN. In our own tests, three new searches in place of the one, with an earlier and less thorough way of following them up, moved 102 barriers by 4 kJ/mol (6%) on average, 13 of them by over 10, and by at most 26. Converging and vibrating the structures again in a triple-zeta basis on every atom moved 21 smaller cases' barriers by 1.2 kJ/mol (1.4%) on average, and by at most 4. The forces leave out the grid's response. Adding it, on a finer grid, moved 34 structures' free energies by 0.3 kJ/mol on average (0.4% of a typical barrier), and by at most 3.", "separate_reactants": {"about": "The zero of every level is the cluster alone at 1 mol/L, and the etchant together with its waters at 1 mol/L, each in the continuum.", "cluster": {"centre": "Si2", "centre's_charge": 1.86, "centre's_neighbours": [{"atoms": "Si2–C1", "group": "CH₃, which leaves", "length_ang": 1.842, "bond_order": 0.79, "charge": -0.95}, {"atoms": "Si2–O3", "group": "OH", "length_ang": 1.65, "bond_order": 0.74, "charge": -0.92, "hydrogen_bonds_accepted": 0, "angle_from_the_leaving_atom": 114}, {"atoms": "Si2–O4", "group": "OH", "length_ang": 1.65, "bond_order": 0.74, "charge": -0.92, "hydrogen_bonds_accepted": 0, "angle_from_the_leaving_atom": 114}, {"atoms": "Si2–O5", "group": "OH", "length_ang": 1.651, "bond_order": 0.75, "charge": -0.92, "hydrogen_bonds_accepted": 0, "angle_from_the_leaving_atom": 106}], "highest_filled_eV": -11.13, "lowest_empty_eV": 0.699}, "etchant_with_its_waters": {"molecules": "F⁻ + 2 H₂O", "highest_filled_eV": -10.877, "imaginary_modes_counted_as_real_per_cm": ["32i"]}}, "mechanism": "associative: the centre takes a new group, and the bond breaks afterwards", "lowest_path_found": [{"point": "the reactants' complex", "molecules": "SiCH₆O₃ + F⁻ + 2 H₂O", "free_energy_at_25_C_kJ_per_mol": {"ωB97M-V": 0.4, "PBE0-D3(BJ)": -2.7, "r²SCAN-D4": -8.1, "LC-ωPBE-D3(BJ)": 5.4, "CCSD(T)": 1.6, "ωB97M-V in C-PCM": -4.7}, "energy_without_thermal_terms_by_ωB97M-V_kJ_per_mol": -65.8, "centre": "Si2", "centre's_charge": 1.82, "centre's_neighbours": [{"atoms": "Si2–C5", "group": "CH₃, which leaves", "length_ang": 1.844, "bond_order": 0.81, "charge": -0.93}, {"atoms": "Si2–O1", "group": "OH", "length_ang": 1.648, "bond_order": 0.77, "charge": -0.96, "hydrogen_bonds_accepted": 0, "angle_from_the_leaving_atom": 110}, {"atoms": "Si2–O3", "group": "OH", "length_ang": 1.654, "bond_order": 0.74, "charge": -0.95, "hydrogen_bonds_accepted": 0, "angle_from_the_leaving_atom": 108}, {"atoms": "Si2–O4", "group": "OH", "length_ang": 1.654, "bond_order": 0.74, "charge": -0.95, "hydrogen_bonds_accepted": 0, "angle_from_the_leaving_atom": 109}]}, {"point": "saddle 1", "what": "Between the two ends of its descents, Si2–F6 forms.", "unstable_mode_per_cm": "153i", "that_mode_mostly_changes": ["Si2–F6"], "free_energy_at_25_C_kJ_per_mol": {"ωB97M-V": 42.9, "PBE0-D3(BJ)": 50.3, "r²SCAN-D4": 42.3, "LC-ωPBE-D3(BJ)": 52.8, "CCSD(T)": 46.0, "ωB97M-V in C-PCM": 43.2}, "energy_without_thermal_terms_by_ωB97M-V_kJ_per_mol": -23.5, "centre": "Si2", "centre's_charge": 1.82, "centre's_neighbours": [{"atoms": "Si2–C5", "group": "CH₃, which leaves", "length_ang": 1.861, "bond_order": 0.78, "charge": -0.93}, {"atoms": "Si2–O1", "group": "OH", "length_ang": 1.681, "bond_order": 0.69, "charge": -0.91, "hydrogen_bonds_accepted": 1, "angle_from_the_leaving_atom": 120}, {"atoms": "Si2–O3", "group": "OH", "length_ang": 1.671, "bond_order": 0.72, "charge": -0.93, "hydrogen_bonds_accepted": 0, "angle_from_the_leaving_atom": 118}, {"atoms": "Si2–O4", "group": "OH", "length_ang": 1.697, "bond_order": 0.66, "charge": -0.95, "hydrogen_bonds_accepted": 0, "angle_from_the_leaving_atom": 99}, {"atoms": "Si2–F6", "group": "F", "length_ang": 2.193, "bond_order": 0.21, "charge": -0.71, "hydrogen_bonds_accepted": 1, "angle_from_the_leaving_atom": 84}]}, {"point": "intermediate 1", "what": "an adduct", "molecules": "SiCH₆O₃F⁻ + 2 H₂O", "free_energy_at_25_C_kJ_per_mol": {"ωB97M-V": 29.6, "PBE0-D3(BJ)": 35.4, "r²SCAN-D4": 28.3, "LC-ωPBE-D3(BJ)": 38.8, "CCSD(T)": 28.8, "ωB97M-V in C-PCM": 26.6}, "energy_without_thermal_terms_by_ωB97M-V_kJ_per_mol": -36.8, "centre": "Si2", "centre's_charge": 1.82, "centre's_neighbours": [{"atoms": "Si2–C5", "group": "CH₃, which leaves", "length_ang": 1.879, "bond_order": 0.75, "charge": -0.93}, {"atoms": "Si2–O1", "group": "OH", "length_ang": 1.696, "bond_order": 0.7, "charge": -0.93, "hydrogen_bonds_accepted": 0, "angle_from_the_leaving_atom": 122}, {"atoms": "Si2–O3", "group": "OH", "length_ang": 1.77, "bond_order": 0.54, "charge": -0.91, "hydrogen_bonds_accepted": 1, "angle_from_the_leaving_atom": 93}, {"atoms": "Si2–O4", "group": "OH", "length_ang": 1.708, "bond_order": 0.66, "charge": -0.9, "hydrogen_bonds_accepted": 1, "angle_from_the_leaving_atom": 120}, {"atoms": "Si2–F6", "group": "F", "length_ang": 1.802, "bond_order": 0.43, "charge": -0.69, "hydrogen_bonds_accepted": 0, "angle_from_the_leaving_atom": 90}], "imaginary_modes_counted_as_real_per_cm": ["6i"]}, {"point": "saddle 2", "what": "Between the two ends of its descents, Si2–C5 breaks and H10 moves from O3 to C5.", "unstable_mode_per_cm": "1215i", "that_mode_mostly_changes": ["C5–H10", "O3–H10"], "free_energy_at_25_C_kJ_per_mol": {"ωB97M-V": 144.7, "PBE0-D3(BJ)": 143.2, "r²SCAN-D4": 131.3, "LC-ωPBE-D3(BJ)": 159.2, "CCSD(T)": 144.0, "ωB97M-V in C-PCM": 139.9}, "energy_without_thermal_terms_by_ωB97M-V_kJ_per_mol": 94.2, "centre": "Si2", "centre's_charge": 1.93, "centre's_neighbours": [{"atoms": "Si2–C5", "group": "CH₃, which leaves", "length_ang": 2.523, "bond_order": 0.21, "charge": -1.0}, {"atoms": "Si2–O1", "group": "OH", "length_ang": 1.654, "bond_order": 0.73, "charge": -0.91, "hydrogen_bonds_accepted": 0, "angle_from_the_leaving_atom": 86}, {"atoms": "Si2–O3", "group": "OH", "length_ang": 1.643, "bond_order": 0.74, "charge": -0.99, "hydrogen_bonds_accepted": 1, "angle_from_the_leaving_atom": 75}, {"atoms": "Si2–O4", "group": "OH", "length_ang": 1.665, "bond_order": 0.7, "charge": -0.89, "hydrogen_bonds_accepted": 1, "angle_from_the_leaving_atom": 87}, {"atoms": "Si2–F6", "group": "F", "length_ang": 1.649, "bond_order": 0.56, "charge": -0.62, "hydrogen_bonds_accepted": 0, "angle_from_the_leaving_atom": 176}], "other_changing_bonds": [{"atoms": "O3–H10", "length_ang": 1.125, "bond_order": 0.51}, {"atoms": "C5–H10", "length_ang": 1.569, "bond_order": 0.29}]}, {"point": "the products' complex", "molecules": "SiH₂O₃F⁻ + CH₄ + 2 H₂O", "free_energy_at_25_C_kJ_per_mol": {"ωB97M-V": -66.4, "PBE0-D3(BJ)": -61.6, "r²SCAN-D4": -75.8, "LC-ωPBE-D3(BJ)": -54.9, "CCSD(T)": -71.1, "ωB97M-V in C-PCM": -66.6}, "energy_without_thermal_terms_by_ωB97M-V_kJ_per_mol": -120.3, "centre": "Si2", "centre's_charge": 1.91, "centre's_neighbours": [{"atoms": "Si2–C5", "group": "CH₄, which leaves", "length_ang": 3.828, "bond_order": 0, "charge": -0.67}, {"atoms": "Si2–O1", "group": "O", "length_ang": 1.57, "bond_order": 1.05, "charge": -1.15, "hydrogen_bonds_accepted": 1}, {"atoms": "Si2–O3", "group": "OH", "length_ang": 1.659, "bond_order": 0.69, "charge": -0.93, "hydrogen_bonds_accepted": 0}, {"atoms": "Si2–O4", "group": "OH", "length_ang": 1.645, "bond_order": 0.73, "charge": -0.96, "hydrogen_bonds_accepted": 0}, {"atoms": "Si2–F6", "group": "F", "length_ang": 1.638, "bond_order": 0.57, "charge": -0.62, "hydrogen_bonds_accepted": 0}]}], "barrier": {"at_25_C_kJ_per_mol": {"ωB97M-V": 144.7, "PBE0-D3(BJ)": 145.9, "r²SCAN-D4": 139.4, "LC-ωPBE-D3(BJ)": 159.2, "CCSD(T)": 144.0, "ωB97M-V in C-PCM": 144.6}, "range_over_the_methods_kJ_per_mol": 19.8, "that_range_as_percent_of_ωB97M-V's_barrier": 14, "by_ωB97M-V_it_runs": "from the separate reactants to saddle 2", "its_parts_by_ωB97M-V_kJ_per_mol": {"energy_in_a_vacuum": -6.3, "the_continuum": 100.5, "zero_point_energy": -0.2, "thermal_enthalpy": -1.5, "minus_T_times_entropy": 52.2}, "the_same_rise_by_the_structures'_B3LYP-D4_kJ_per_mol": 172.7}, "rates": [{"celsius": 25, "barrier_by_ωB97M-V_kJ_per_mol": 144.7, "log10_of_the_rate_per_second_with_1_mol_per_L_of_etchant": {"ωB97M-V": -12.6, "PBE0-D3(BJ)": -12.8, "r²SCAN-D4": -11.6, "LC-ωPBE-D3(BJ)": -15.1, "CCSD(T)": -12.4, "ωB97M-V in C-PCM": -12.5}, "log10_of_the_dilute_rate_constant_from_the_separate_reactants_by_ωB97M-V_L_per_mol_s": -12.6}, {"celsius": 80, "barrier_by_ωB97M-V_kJ_per_mol": 154.4, "log10_of_the_rate_per_second_with_1_mol_per_L_of_etchant": {"ωB97M-V": -10.0, "PBE0-D3(BJ)": -9.8, "r²SCAN-D4": -8.0, "LC-ωPBE-D3(BJ)": -12.1, "CCSD(T)": -9.9, "ωB97M-V in C-PCM": -9.3}}], "net_reaction": {"about": "That bond's reaction with the neutral reagent, between separate molecules in the continuum with no explicit water, each at 1 mol/L but for water, which is pure. Against eight measured equilibria, ωB97M-V's net reactions are 28 kJ/mol (109%) too favourable for the four in which HF replaces a borate's OH, and 6 (47%) off on average for the rest. Against the NBS tables (Wagman et al., J. Phys. Chem. Ref. Data 11, Suppl. 2, 1982), ωB97M-V in SMD hydrates a lone HF 14 kJ/mol (43%) too weakly, and a water 4 kJ/mol (16%) too strongly, which by itself makes the side with HF too high.", "smiles": "C[Si](O)(O)O + F >> C + O[Si](O)(O)F", "free_energy_at_25_C_kJ_per_mol": {"ωB97M-V": -133.4, "PBE0-D3(BJ)": -126.5, "r²SCAN-D4": -139.9, "LC-ωPBE-D3(BJ)": -127.5, "CCSD(T)": -135.2, "ωB97M-V in C-PCM": -139.3}, "energy_without_thermal_terms_by_ωB97M-V_kJ_per_mol": -130.0}, "other_saddles_or_held_points": {"about": "These are the structures' own B3LYP-D4 energies, with no thermal terms, above the reactants' complex. None is on the paths above.", "list": [{"between": ["the reactants' complex", "an adduct"], "is_a_saddle": true, "energy_kJ_per_mol": 98.2, "changing_bonds_ang": ["Si–O 2.19", "F–H 1.33", "O–H 1.07"]}, {"between": ["the products' complex", "an intermediate with the bond broken and nothing in its place"], "is_a_saddle": true, "energy_kJ_per_mol": 154.6, "changing_bonds_ang": ["Si–F 2.96", "F–H 1.02", "O–H 1.42"]}, {"between": ["the products' complex", "an intermediate with the bond broken and nothing in its place"], "is_a_saddle": true, "energy_kJ_per_mol": 156.1, "changing_bonds_ang": ["Si–F 2.80"]}, {"between": ["the reactants' complex", "an intermediate with the bond broken and nothing in its place"], "is_a_saddle": true, "energy_kJ_per_mol": 213.2, "changing_bonds_ang": ["Si–C 2.06", "C–H 1.28", "F–H 1.33"]}, {"between": ["the reactants' complex", "an intermediate with the bond broken and nothing in its place"], "is_a_saddle": true, "energy_kJ_per_mol": 216.6, "changing_bonds_ang": ["Si–C 2.06", "C–H 1.30", "O–H 1.40", "O–H 1.02"]}]}, "starts_in_the_search": 8504, "series": ["Si–CH₃, with OH or F on the centre, in which what changes is the number of F groups on the centre", "Si–CH₃, with OH or OSiH₃ on the centre, in which what changes is the number of OSiH₃ groups on the centre", "Si–CH₃, with OH or CH₃ on the centre, in which what changes is the number of CH₃ groups on the centre", "Si(OH)₃ bound to an organic group, in which what changes is the group that leaves", "Si(OH)₃ bound to a bridging C, in which what changes is the group that leaves", "Si(OH)₃–CH₃ with each etchant"], "structures_ang": {"the separate cluster": ["C -1.303 -0.130 0.599", "Si 0.368 -0.042 -0.171", "O 1.531 -0.867 0.659", "O 0.465 -0.794 -1.636", "O 0.737 1.563 -0.290", "H -1.301 0.343 1.595", "H -1.620 -1.178 0.714", "H -2.048 0.391 -0.025", "H 1.711 -0.606 1.575", "H -0.128 -0.497 -2.342", "H 1.587 1.818 -0.679"], "the reactants' complex": ["O -0.647 -0.822 -1.150", "Si 0.015 0.671 -0.926", "O 1.622 0.523 -0.565", "O -0.775 1.451 0.300", "C -0.146 1.678 -2.461", "F -0.440 -2.229 1.006", "O -1.336 -0.235 2.385", "O 2.041 -1.524 1.198", "H -0.609 -1.437 -0.359", "H 1.862 -0.180 0.092", "H -1.016 0.908 1.094", "H -1.205 1.807 -2.736", "H 0.294 2.678 -2.318", "H 0.373 1.195 -3.304", "H -1.043 -1.068 1.914", "H -2.287 -0.343 2.533", "H 2.199 -1.216 2.102", "H 1.097 -1.857 1.194"], "saddle 1": ["O -1.154 0.845 0.875", "Si -0.700 0.814 -0.743", "O -0.280 2.294 -1.395", "O -2.258 0.682 -1.402", "C 0.067 -0.722 -1.462", "F 1.259 1.086 0.205", "O -0.590 -1.706 2.179", "O 2.047 -0.949 1.580", "H -0.395 1.099 1.424", "H 0.601 2.556 -1.081", "H -2.888 1.353 -1.102", "H -0.576 -1.153 -2.245", "H 0.209 -1.485 -0.681", "H 1.054 -0.507 -1.897", "H -1.018 -0.939 1.753", "H 0.366 -1.539 2.008", "H 1.780 -0.164 1.017", "H 2.475 -1.565 0.967"], "intermediate 1": ["O -2.368 1.135 0.767", "Si -0.811 0.467 0.709", "O -0.900 0.354 -1.056", "O 0.508 1.545 0.590", "C -0.515 -1.376 0.923", "F -0.716 0.680 2.496", "O 0.962 -0.991 -2.419", "O 2.697 0.570 -0.827", "H -2.626 1.369 1.670", "H 0.234 -0.526 -1.915", "H 0.795 1.856 1.462", "H 0.498 -1.545 1.326", "H -0.606 -1.945 -0.014", "H -1.221 -1.798 1.656", "H 0.908 -1.916 -2.136", "H -1.029 1.208 -1.494", "H 1.959 0.955 -0.300", "H 2.231 -0.042 -1.437"], "saddle 2": ["O 0.696 2.591 -0.144", "Si 0.623 0.939 -0.123", "O 0.301 0.139 1.275", "O 0.249 0.196 -1.565", "C -1.860 1.217 0.229", "F 2.249 0.696 -0.247", "O 1.053 -2.556 -1.478", "O 0.853 -2.517 1.330", "H -0.156 3.035 -0.024", "H -0.750 0.468 1.047", "H -0.696 0.179 -1.772", "H -2.594 0.389 0.282", "H -1.978 1.661 -0.777", "H -2.184 1.992 0.950", "H 0.797 -1.623 -1.627", "H 1.023 -2.642 -0.499", "H 0.667 -1.541 1.365", "H 1.707 -2.625 1.776"], "the products' complex": ["O 1.252 -1.292 0.648", "Si -0.053 -1.213 1.518", "O -0.014 -0.200 2.831", "O -1.446 -0.887 0.705", "C 0.171 2.358 0.157", "F -0.347 -2.625 2.295", "O 1.337 -0.729 -1.870", "O -1.346 -1.028 -2.016", "H 1.327 -0.924 -0.869", "H 0.209 0.724 2.648", "H -1.435 -0.979 -0.281", "H -0.763 2.246 0.726", "H 0.292 3.406 -0.151", "H 1.022 2.060 0.788", "H 1.555 0.212 -1.945", "H 0.135 1.711 -0.731", "H -1.538 -1.911 -2.366", "H -0.359 -0.928 -2.087"]}, "run_times": ["search by a learned potential (OrbMol-v2) plus a model of solvation, 2 runs (11 to 18 atoms): 84 to 830 s each on 16 vCPUs (AMD EPYC).", "convergence of saddles, with the descents to their ends, by B3LYP-D4 in C-PCM water, in PySCF, 9 runs (18 atoms): 56 to 1,496 s each on 4 vCPUs (AMD EPYC, Intel Xeon).", "relaxation of the lowest candidates by B3LYP-D4 in C-PCM water, in PySCF, 8 runs (2 to 18 atoms): 12 to 645 s each on 4 vCPUs (AMD EPYC, Intel Xeon).", "vibrations by B3LYP-D4 in C-PCM water, in PySCF, 5 runs (18 atoms): 167 to 340 s each on 16 vCPUs (AMD EPYC, Intel Xeon).", "def2-TZVPD single points in PySCF, in four functionals in SMD water, and in ωB97M-V also in C-PCM and a vacuum, 12 runs (2 to 18 atoms): 11 to 506 s each on 4 vCPUs (AMD EPYC, Intel Xeon).", "vibrations by B3LYP-D4 in C-PCM water, in PySCF, 5 runs (2 to 11 atoms): 7 to 157 s each on 4 vCPUs (AMD EPYC).", "search by a learned potential (OrbMol-v2) plus a model of solvation, 4 runs (2 to 8 atoms): 11 to 398 s each on 4 vCPUs (AMD EPYC)."]}